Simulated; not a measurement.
{"formula": "CuZn2AlTe4", "space_group": "I-42m", "property": "effective masses", "method": {"name": "r²SCAN+rVV10 without spin–orbit coupling or phonons, as the bare bands' conductivity masses, averaged over each edge's carriers at 300 K", "program": "The DFT code and BoltzTraP2 26.3.1", "known_error": "In our tests against HSE06 with spin–orbit coupling, r²SCAN's mean masses were 8% off for the electrons of 12 semiconductors and 13% off for the holes of nine, which were mostly too light."}, "notes": ["A carrier's mass is the harmonic mean over directions.", "The distance to the next band is the least at one k-point, among the states within 0.1 eV of the edge.", "Spin–orbit coupling on its heavy atoms can change the masses markedly.", "The remaining notes are on the crystal's structure and ground state.", "r²SCAN+rVV10 puts Cu's and Ag's filled d levels too high, so such a compound's gap is typically 0.6 to 1.1 eV too narrow, and can close.", "With spin–orbit coupling a gap in r²SCAN+rVV10 is usually too narrow, so it needn't be nearer the real one than the gap without."], "values": {"electron_mass_mₑ": 0.15, "electron_masses_by_direction_mₑ": {"in the ab plane": 0.14, "along c": 0.15}, "electron_density_of_states_mass_mₑ": 0.14, "effective_density_of_conduction_states_at_300_K_per_cm3": 1.3e+18, "conduction_bottom_at": "Γ", "distance_to_the_next_conduction_band_eV": 0.31, "hole_mass_mₑ": 0.56, "hole_masses_by_direction_mₑ": {"in the ab plane": 0.57, "along c": 0.55}, "hole_density_of_states_mass_mₑ": 0.88, "effective_density_of_valence_states_at_300_K_per_cm3": 2.1e+19, "valence_top_at": "Γ", "distance_to_the_next_valence_band_eV": 0.0}, "structure": {"cell": {"a": 6.048, "c": 12.057}, "sites": [["Cu", "2a", 0, 0, 0], ["Zn", "4d", 0, 0.5, 0.25], ["Al", "2b", 0, 0, 0.5], ["Te", "8i", 0.2457, 0.2457, 0.1226]], "relaxed_in": "r²SCAN+rVV10", "starting_structure": "a calculated one from the Alexandria database"}, "ground_state": {"method": "r²SCAN+rVV10", "program": "dft", "energy_above_hull_meV_per_atom": 0, "magnetic_order": "none"}, "run_times": {"this_property": ["r²SCAN+rVV10 single point with band energies (8 atoms, 75 k-points, bands at 30 k-points): 21 s on 4 vCPUs (AMD EPYC).", "r²SCAN+rVV10 single point with band energies, 5 runs (8 atoms, 75 k-points): from 18 s (bands at 251 k-points) to 34 s (bands at 320 k-points) on 16 vCPUs, summing to 2.0 min.", "BoltzTraP2, band interpolation and Boltzmann transport (8 atoms, 6 bands, 650 irreducible k-points): 18 s on 4 vCPUs (AMD EPYC).", "Together these used 34 vCPU-minutes."]}}